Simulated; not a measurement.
{"series": "Exchange of hydroxide, oxide or water for HF, to give M(V) with 3 × fluoride, at a net charge of −1", "what_changes": "the element M", "about": "These values are gathered from the members' own records, and the series may have further members that aren't given here. A pair of members is compared in the methods that have both. The methods disagree on it if two put it in opposite orders, each by more than any stated margin, and it's otherwise too close to tell if one is within that margin. Signs are counted likewise. A percentage is null where the mean size is within the margin. Agreement between methods doesn't show that they're right.", "quantities": [{"quantity": "log₁₀ K of exchange, with 12 outer waters", "methods_and_checks": ["Single points in def2-TZVPD and SMD water, with any CCSD(T) in a local approximation (DLPNO) and near its basis limit, on B3LYP-D4's structures and vibrations of the lowest forms that a learned potential proposed, at 25 °C. Any CCSD(T) has ωB97M-V's outer waters. All methods share their arrangements, which scatter by about 6 kJ/mol a solute, so small differences between members may be chance. We found too few measured constants of this sort to check it. As a rough guide, this is the check of our binding constants. Against 553 binding constants that were measured, or follow from measured constants, ωB97M-V's values with 12 outer waters were 2.5 powers of ten off on average (50% of their mean size), with a mean error of +1.8.", {"for": ["V", "Nb", "Ta"], "about": "The local approximation can err more for a metal's oxo ions than for other species. On seven such reactions it was within 0.04 eV of canonical CCSD(T) for four, and off by 1.0, 2.2 and 2.3 powers of ten for the rest, the last being for HMnO₄'s pKa with no outer waters, which it puts at −2.0 against the canonical −4.3 (about 50% off)."}], "members": [{"member": "V", "note": "[VO₂F₂]⁻ + HF + H₂O ⇌ [VOF₃(OH)(H₂O)]⁻. Its record lists a doubt.", "ωB97M-V": 0.7, "PBE0-D3(BJ)": -2.9, "r²SCAN-D4": 0.0}, {"member": "Nb", "note": "[NbOF₂(OH)₂(H₂O)]⁻ + HF ⇌ [NbOF₃(OH)(H₂O)]⁻ + H₂O.", "ωB97M-V": 4.3, "PBE0-D3(BJ)": 3.9, "r²SCAN-D4": 2.7}, {"member": "Mo", "note": "[MoOF₂(OH)₂]⁻ + HF ⇌ [MoOF₃(OH)(H₂O)]⁻.", "ωB97M-V": 5.0, "PBE0-D3(BJ)": 1.7, "r²SCAN-D4": 3.1}, {"member": "Sb", "note": "[SbF₂(OH)₄]⁻ + HF ⇌ [SbF₃(OH)₃]⁻ + H₂O.", "ωB97M-V": 3.5, "PBE0-D3(BJ)": 3.1, "CCSD(T)": 3.1}, {"member": "Ta", "note": "[TaOF₂(OH)₂(H₂O)]⁻ + HF ⇌ [TaOF₃(OH)(H₂O)]⁻ + H₂O.", "ωB97M-V": 6.5, "PBE0-D3(BJ)": 4.8, "r²SCAN-D4": 5.0, "CCSD(T)": 6.4}]}, {"quantity": "log₁₀ K of exchange, with no outer waters", "methods_and_checks": ["Single points in def2-TZVPD and SMD water, with any CCSD(T) in a local approximation (DLPNO) and near its basis limit, on B3LYP-D4's structures and vibrations of the lowest forms that a learned potential proposed, at 25 °C. Each species' form was chosen by ωB97M-V, allowing for outer waters, and so needn't be its lowest without them, or in another method. We found too few measured constants of this sort to check it. As a rough guide, this is the check of our binding constants. Against 553 binding constants that were measured, or follow from measured constants, ωB97M-V's values with no outer waters were 9.3 powers of ten off on average (185% of their mean size), with a mean error of +9.3.", {"for": ["V", "Nb", "Ta"], "about": "The local approximation can err more for a metal's oxo ions than for other species. On seven such reactions it was within 0.04 eV of canonical CCSD(T) for four, and off by 1.0, 2.2 and 2.3 powers of ten for the rest, the last being for HMnO₄'s pKa with no outer waters, which it puts at −2.0 against the canonical −4.3 (about 50% off)."}], "members": [{"member": "V", "note": "[VO₂F₂]⁻ + HF + H₂O ⇌ [VOF₃(OH)(H₂O)]⁻. Its record lists a doubt.", "ωB97M-V": -1.2, "PBE0-D3(BJ)": -2.5, "r²SCAN-D4": 1.4, "LC-ωPBE-D3(BJ)": -2.8}, {"member": "Nb", "note": "[NbOF₂(OH)₂(H₂O)]⁻ + HF ⇌ [NbOF₃(OH)(H₂O)]⁻ + H₂O.", "ωB97M-V": 10.5, "PBE0-D3(BJ)": 10.5, "r²SCAN-D4": 11.2, "LC-ωPBE-D3(BJ)": 10.9, "CCSD(T)": 10.3}, {"member": "Mo", "note": "[MoOF₂(OH)₂]⁻ + HF ⇌ [MoOF₃(OH)(H₂O)]⁻.", "ωB97M-V": 6.2, "PBE0-D3(BJ)": 4.7, "r²SCAN-D4": 6.3, "LC-ωPBE-D3(BJ)": 5.9}, {"member": "Sb", "note": "[SbF₂(OH)₄]⁻ + HF ⇌ [SbF₃(OH)₃]⁻ + H₂O.", "ωB97M-V": 6.5, "PBE0-D3(BJ)": 6.3, "r²SCAN-D4": 6.9, "LC-ωPBE-D3(BJ)": 6.8, "CCSD(T)": 6.2}, {"member": "Ta", "note": "[TaOF₂(OH)₂(H₂O)]⁻ + HF ⇌ [TaOF₃(OH)(H₂O)]⁻ + H₂O.", "ωB97M-V": 9.8, "PBE0-D3(BJ)": 9.7, "r²SCAN-D4": 10.4, "LC-ωPBE-D3(BJ)": 10.2, "CCSD(T)": 9.7}]}, {"quantity": "the product's shortest bond from the centre to that ligand, in Å", "methods_and_checks": ["B3LYP-D4 in C-PCM water, with no outer waters. Each species' form was chosen by ωB97M-V, allowing for outer waters, and so needn't be its lowest without them, or in another method."], "members": [{"member": "V", "note": "In [VOF₃(OH)(H₂O)]⁻.", "B3LYP-D4": 1.843}, {"member": "Nb", "note": "In [NbOF₃(OH)(H₂O)]⁻.", "B3LYP-D4": 1.965}, {"member": "Mo", "note": "In [MoOF₃(OH)(H₂O)]⁻.", "B3LYP-D4": 1.957}, {"member": "Sb", "note": "In [SbF₃(OH)₃]⁻.", "B3LYP-D4": 1.971}, {"member": "Ta", "note": "In [TaOF₃(OH)(H₂O)]⁻.", "B3LYP-D4": 1.967}]}]}